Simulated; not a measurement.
{"formula": "Fe3Al2Si3O12", "space_group": "Cc", "property": "refractive index and optical absorption", "method": {"name": "r²SCAN+U by independent particles, moved to HSE06's gap, without excitons, local fields, phonons or spin–orbit coupling", "program": "dft", "known_error": "We have no test on magnets, and in our tests on 54 other crystals with direct gaps over 1.2 eV, it missed the refractive index measured below the gap by 3% on average."}, "notes": ["In a magnet one shift for all transitions is crude, and those within an ion's own shell, which colour many such crystals, are missing.", "The onsets share the error of HSE06's gap. In our tests on 44 magnetic insulators of 3d metals, HSE06 missed the measured gap, mostly an edge of absorption, by 0.7 eV on average, and was usually too wide.", "Coordinates of k are in the reciprocal axes of the conventional cell.", "The remaining notes are on the crystal's structure and ground state.", "The measured crystal that matches it was made under high pressure, and may be only metastable at normal pressure.", "In our tests on oxides, the gap in r²SCAN with a U missed measured ones by 0.5 eV on average, and was about as often too wide as too narrow.", "r²SCAN+U can choose the wrong magnetic order, or give one to a crystal that really has none.", "With a U, an order of the d orbitals can distort a crystal far more than it really does."], "caution": "The crystal's structure or ground state is in some doubt; see the notes after the results.", "structure": {"cell": {"a": 16.314, "b": 11.537, "c": 11.535, "beta": 134.99}, "sites": [["Fe", "4a", 0, 0.0018, 0], ["Fe", "4a", 0.0002, 0.4979, 0.2502], ["Fe", "4a", 0.123, 0.2524, 0.2493], ["Fe", "4a", 0.2464, 0.375, 0.6198], ["Fe", "4a", 0.2509, 0.1249, 0.125], ["Fe", "4a", 0.3731, 0.2479, 0.9995], ["Al", "4a", 0.2479, 0.0009, 0.373], ["Al", "4a", 0.2488, 0.4985, 0.8726], ["Al", "4a", 0.4965, 0.2512, 0.8723], ["Al", "4a", 0.499, 0.2497, 0.3744], ["Si", "4a", 0.123, 0.2495, 0.7472], ["Si", "4a", 0.2474, 0.125, 0.6235], ["Si", "4a", 0.2483, 0.375, 0.1239], ["Si", "4a", 0.373, 0.2504, 0.4973], ["Si", "4a", 0.4971, 0.0003, 0.9971], ["Si", "4a", 0.4969, 0.4997, 0.2469], ["O", "4a", 0.0324, 0.1994, 0.5598], ["O", "4a", 0.0327, 0.2982, 0.7548], ["O", "4a", 0.0447, 0.4024, 0.453], ["O", "4a", 0.0464, 0.0972, 0.8874], ["O", "4a", 0.0947, 0.0486, 0.2544], ["O", "4a", 0.0952, 0.4531, 0.1863], ["O", "4a", 0.1502, 0.2163, 0.4777], ["O", "4a", 0.1505, 0.2855, 0.076], ["O", "4a", 0.1983, 0.0338, 0.6712], ["O", "4a", 0.2003, 0.4657, 0.9779], ["O", "4a", 0.2125, 0.3471, 0.7864], ["O", "4a", 0.2144, 0.1526, 0.8874], ["O", "4a", 0.2813, 0.3477, 0.4532], ["O", "4a", 0.2829, 0.1527, 0.3581], ["O", "4a", 0.296, 0.0347, 0.5741], ["O", "4a", 0.2984, 0.4656, 0.2707], ["O", "4a", 0.3449, 0.2151, 0.7704], ["O", "4a", 0.3453, 0.2831, 0.173], ["O", "4a", 0.4001, 0.0489, 0.9914], ["O", "4a", 0.4002, 0.4488, 0.0601], ["O", "4a", 0.4467, 0.4026, 0.7862], ["O", "4a", 0.4489, 0.0975, 0.3583], ["O", "4a", 0.4637, 0.2025, 0.686], ["O", "4a", 0.4643, 0.2995, 0.4918]], "relaxed_in": "r²SCAN+U (U = 2.5 eV on Fe)", "starting_structure": "a measured one from the Crystallography Open Database"}, "values": {"refractive_index_at_long_wavelengths": 1.8, "electronic_permittivity": 3.23, "refractive_index_at_589_nm": 1.82, "abbe_number": 54, "onset_of_direct_absorption_at_1_per_μm_eV": 4.0, "onset_above_band_gap_eV": 0.09, "onset_of_direct_absorption_at_10_per_μm_eV": 6.21, "direct_absorption_at_589_nm_per_μm": 0, "efficiency_of_an_ideal_solar_cell_0.5_μm_thick_by_direct_absorption_percent": 0.0}, "measured": ["The measured refractive index is 1.83, for visible light, on a synthetic sample (quoted by Fleischer et al., U.S. Geological Survey Bulletin 1627, 1984).", "An index that is measured with visible or near-infrared light lies above its long-wavelength limit, and the more so the nearer the light is to the gap.", "Measured on Fe3Al2Si3O12 (almandite garnet): refractive index 1.83 (at 589 nm).", "Measured on Fe3Al2(SiO4)3 (garnet, Ia-3d): refractive index 1.83 (at 589 nm)."], "ground_state": {"method": "r²SCAN+U", "program": "dft", "energy_above_hull_meV_per_atom": 0, "magnetic_order": "ferrimagnetic", "kind_of_order_is_decided_in_this_method": false}, "notes_on_the_results": {"notes": ["Every transition is moved up by 0.71 eV, which makes the least direct gap 3.91 eV, as in HSE06. That is also its band gap.", "The transition across r²SCAN+U's least direct gap, at the zone-boundary point k = (0.5, 0.5, −0.5), is forbidden or nearly so: its Kane energy 2|p|²/m is under 0.01 eV. The first transition at that point whose mean Kane energy is 1 eV or more lies 2.94 eV higher.", "The polarisations' onsets lie close together: their spread, from where one reaches 1 per μm to where all do, is 0.01 eV.", "The remaining notes are on the crystal's structure and ground state.", "The crystal's structure is within 0.1 Å of space group Ia-3d.", "The crystal's relaxation began in space group Ia-3d with 80 atoms in the primitive cell, and didn't keep that symmetry.", "The magnetic order is undecided, since the lowest states are too close to rank with confidence. Its opposed Fe moments are equal, as in an antiferromagnet, and it counts as ferrimagnetic only because no symmetry relates their sites."]}, "run_times": {"this_property": ["HSE06 single point (80 atoms, 2×2×2 k-mesh, spin-polarised): 1.7 min on 32 vCPUs (AMD EPYC).", "r²SCAN+U single point with independent-particle optics (80 atoms, 60 k-points, 525 bands, k·p interpolation between the k-points, spin-polarised): 9.1 min on 16 vCPUs (Intel Xeon).", "r²SCAN+U single point with independent-particle optics (80 atoms, 60 k-points, 1 k-point for the optics, 171 empty bands, spin-polarised): 14 min on 16 vCPUs (AMD EPYC).", "Together these used 7.1 vCPU-hours."]}}